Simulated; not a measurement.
{"formula": "YBO3", "space_group": "Cmcm", "property": "spin–orbit splittings at the band edges", "method": {"name": "r²SCAN with spin–orbit coupling", "program": "dft", "known_error": "In our tests on 11 semiconductors with no atom heavier than tellurium, r²SCAN's split-off energies were typically 5% under the measured ones (in Carrier and Wei, arXiv:cond-mat/0403409), while its gaps are usually too narrow, and its spin splittings have had only one test against measurement (Sakano et al., arXiv:1205.3005)."}, "notes": ["The bands, and so the gap, were made self-consistent with spin–orbit coupling, with no atom moved.", "The crystal has an inversion, which with time reversal keeps every level twofold, so no band's spins are split.", "Coordinates of k are in the reciprocal axes of the conventional cell.", "The remaining notes are on the crystal's structure and ground state.", "The gap in r²SCAN is typically 20 to 30% too narrow, by our tests."], "values": {"r²SCAN_gap_without_the_coupling_eV": 5.88, "r²SCAN_gap_with_the_coupling_eV": 5.88, "valence_top_at": "Γ", "conduction_bottom_at": "zone-boundary point k = (0.5, 0.5, 0)", "valence_spin_splitting_meV": 0, "valence_spin_splitting_coefficient_α_eV_Å": 0, "conduction_spin_splitting_meV": 0, "conduction_spin_splitting_coefficient_α_eV_Å": 0}, "structure": {"cell": {"a": 11.341, "b": 6.538, "c": 8.821}, "sites": [["Y", "4a", 0, 0, 0], ["Y", "8e", 0.3295, 0, 0], ["B", "4c", 0, 0.4241, 0.25], ["B", "8g", 0.1204, 0.7861, 0.25], ["O", "4c", 0, 0.8818, 0.25], ["O", "8f", 0, 0.3155, 0.1066], ["O", "8g", 0.1085, 0.5568, 0.25], ["O", "16h", 0.1751, 0.1587, 0.6084]], "relaxed_in": "r²SCAN", "starting_structure": "a calculated one from the Materials Project"}, "ground_state": {"method": "r²SCAN", "program": "dft", "energy_above_hull_meV_per_atom": 0, "magnetic_order": "none"}, "notes_on_the_results": {"notes": ["Without the coupling, neither edge is a threefold level that lies clear of the other bands, so no split-off energy is given."]}, "run_times": {"this_property": ["r²SCAN+SOC single point with band energies (30 atoms, 36 k-points, with a search for the band edges): 7.2 min on 16 vCPUs (AMD EPYC)."]}}